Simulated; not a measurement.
{"material": "amorphous SiO₂/largely crystalline HfO₂ with an oxide layer of 50% Ag and 50% Lu, at 10.9×10¹⁴ cations/cm²", "family": "thinner and thicker dipole layers between amorphous silica and largely crystalline hafnia", "design": {"dopant": "Lu", "codopant": "Ag", "share": 50, "cations": 12}, "added_cations_1e14_per_cm2": {"Ag": 5.44, "Lu": 5.44}, "method": "Learned potentials made this structure. NEP89 quenched the two films, and PET-MAD relaxed them, and then, with every mass set to 25 u, melted the middle of the stack at 5000 K, held it at 3200 K for 4.5 ps, cooled it to 1400 K in 9 ps and then to 100 K, and relaxed it. r²SCAN at 500 eV (PAW, Γ point, dipole correction) then relaxed it for up to 12 steps, towards 0.12 eV/Å. Atoms tagged 0 stayed where the potentials put them, and those tagged 2 moved as one body. The undoped stacks' and crystalline oxides' values were calculated beforehand in the DFT code, with the same PAW files. A threshold shift is the vacuum step of a blank, which is the same stack with a layer of HfO₂, less this stack's. The blank's layer has as many cations as this one. What HSE06 adds to the blank is taken from a blank with eight. No cell was tested for whether bonds still join the silica to the hafnia.", "check_against_measurements": "At this dose the method failed its check. With La, Al and Y, mean shifts from the blank were 0.37 V off, where predicting no shift gives 0.29, though the three came out in the measured order. From the stack with no layer, which wasn't the check's zero, they were 0.20 V off. The measured values were interpolated or scaled from other doses, and the other elements and quantities are unchecked at this one. No measured shift was compared for Ag. No measured shift was compared for Lu.", "limits": "There is no silicon channel, gate metal or fixed charge, and the layer was put at the interface by hand. The potentials have no explicit long-range electrostatics. PET-MAD's energies favour large dipoles more than r²SCAN's do, so it probably exaggerates differences between layers. The slab's free faces can set its gap. The melt's height is fixed by an assumed volume for each oxide, which the added thickness mostly repeats.", "note": "This is one small glass. Its step scatters from glass to glass by 0.6 to 1.2 V, depending on the layer, so only the mean of many is a prediction. A state's shares are as the DFT code divides it among the atoms, and another division would give other shares.", "zero_of_the_shifts": "The blank only adds HfO₂ to HfO₂, which should shift nothing, yet its vacuum step lies 0.41 ± 0.05 V from that of the stack with no layer, for an unknown cause. So the zero of these shifts is unsure by about that much, and those from the blank were mostly more negative than the measured ones.", "threshold_shift_of_all_cells_V": {"mean": -1.001, "standard_error": 0.092, "cells": 122, "mean_from_the_stack_with_no_layer": -0.573}, "r2SCAN": {"vacuum_step_hafnia_less_silica_eV": -0.914, "slab_gap_eV": 2.418, "highest_filled_state_shares": {"O": 0.43, "Si": 0.0, "Hf": 0.01, "Lu": 0.02, "Ag": 0.53}, "lowest_empty_state_shares": {"O": 0.39, "Si": 0.03, "Hf": 0.02, "Lu": 0.02, "Ag": 0.54}, "threshold_shift_V": -1.173, "largest_force_left_eV_per_angstrom": 0.068, "dopants": {"Ag": {"effective_coordination_number": 2.61, "oxygen_bond_angstrom": 2.226, "share_of_its_oxygens_on_Si": 0.64, "share_of_its_oxygens_on_Hf": 0.43}, "Lu": {"effective_coordination_number": 5.23, "oxygen_bond_angstrom": 2.197, "share_of_its_oxygens_on_Si": 0.42, "share_of_its_oxygens_on_Hf": 0.65}}, "Si_O_Si_bridges": 43, "oxygens_on_one_Si": 11, "O_O_bonds": 0}, "structure_from_the_learned_potentials": {"cell_angstrom": [10.5, 10.5, 30.0], "elements": "O O Si O Si O O O O O Si Si O O O O O O O Si O O Si O O O O O Si O O O O Si O Si O Si O O Si O O O Si O O O Si O Si Si Si Si Si O O O O O O O O O Si Si Si Si O Si O Si O O O Hf O O O O O O O Hf Hf O O O O O Hf Hf O O O O O O Hf Hf O O Hf O Hf O O Hf Hf O Hf Hf O O Hf O Hf O O Hf O O O O O O Hf O Hf O O Hf O O O Hf O Hf Hf O O Hf Hf O Lu O O O Ag O O O O Lu Ag O Ag O Lu Lu Ag O Ag Ag Lu O O Lu", "tags": "111011001000011111000100110010101011101010011011010000000011000001111111212212121112222111212211112111111221122112221222212122221122111211222112111111111111111111111111", "positions_angstrom": [[8.621, 9.898, 15.069], [10.17, 4.667, 9.49], [1.277, 0.723, 9.325], [2.556, 7.418, 8.736], [10.253, 2.762, 14.747], [7.917, 1.151, 13.43], [2.048, 0.667, 7.909], [3.734, 3.728, 5.975], [1.245, 9.633, 9.869], [0.396, 8.59, 7.691], [4.088, 7.032, 8.386], [5.14, 9.681, 6.856], [4.251, 5.845, 7.298], [0.056, 4.312, 15.051], [9.991, 2.606, 13.123], [7.691, 3.733, 12.486], [0.161, 7.299, 9.966], [0.712, 5.517, 11.772], [7.866, 5.01, 7.586], [4.957, 4.532, 6.66], [5.914, 10.472, 8.058], [8.229, 10.451, 9.367], [1.022, 4.642, 8.549], [4.654, 8.32, 7.596], [6.229, 1.611, 15.039], [6.261, 8.918, 10.125], [7.579, 8.41, 7.887], [7.849, 2.363, 8.326], [8.505, 2.311, 12.5], [9.134, 9.117, 5.814], [1.925, 6.076, 14.913], [1.551, 3.405, 7.637], [7.081, 4.224, 9.958], [1.189, 8.236, 9.039], [6.161, 3.01, 17.301], [10.137, 5.87, 10.614], [3.353, 5.985, 11.737], [7.139, 3.821, 8.406], [2.467, 3.724, 12.487], [9.204, 5.132, 5.443], [2.193, 4.887, 11.416], [6.347, 9.361, 5.781], [3.873, 10.435, 6.183], [2.171, 4.762, 9.744], [6.122, 9.064, 11.724], [7.524, 7.031, 5.7], [6.057, 5.667, 11.869], [10.313, 1.365, 9.002], [2.306, 0.413, 6.325], [2.029, 1.545, 10.46], [7.704, 5.474, 6.038], [7.001, 9.549, 8.881], [0.225, 5.644, 5.831], [2.143, 3.384, 6.095], [7.676, 8.526, 6.262], [5.615, 3.677, 7.877], [6.231, 4.824, 5.631], [2.024, 1.841, 5.592], [4.877, 6.624, 9.718], [8.648, 1.922, 10.937], [0.423, 7.21, 5.375], [0.58, 5.734, 7.425], [1.295, 9.807, 5.66], [1.266, 4.502, 5.266], [0.193, 8.676, 6.1], [4.796, 6.544, 11.342], [7.381, 4.88, 11.388], [8.753, 1.476, 9.392], [8.642, 5.926, 11.228], [5.211, 2.289, 16.203], [7.447, 8.146, 17.621], [7.888, 0.923, 15.178], [9.222, 7.006, 22.899], [4.046, 3.386, 20.21], [7.472, 9.758, 24.672], [5.725, 8.469, 24.293], [0.689, 10.175, 16.646], [2.227, 4.486, 22.709], [3.974, 0.481, 21.137], [3.976, 2.076, 24.731], [7.233, 8.517, 20.51], [3.886, 5.798, 21.086], [7.56, 5.693, 21.057], [9.228, 3.227, 24.297], [0.474, 0.642, 23.198], [5.73, 4.477, 22.712], [0.478, 2.076, 24.726], [9.546, 8.102, 19.522], [1.874, 8.004, 19.66], [4.088, 3.2, 15.485], [9.223, 8.47, 24.291], [0.451, 6.678, 19.063], [3.97, 9.76, 24.667], [7.474, 7.318, 24.719], [4.371, 0.876, 16.571], [5.493, 10.497, 12.152], [7.2, 3.291, 20.278], [4.228, 8.575, 20.38], [7.474, 5.887, 23.193], [5.699, 9.952, 20.64], [7.52, 0.514, 21.08], [8.343, 6.244, 15.317], [9.044, 9.71, 20.628], [0.468, 0.15, 20.973], [2.415, 9.81, 20.483], [3.971, 7.32, 24.719], [3.974, 4.515, 24.664], [0.453, 1.639, 19.137], [10.388, 6.356, 15.305], [0.47, 9.761, 24.663], [3.972, 5.889, 23.193], [7.594, 6.98, 19.271], [9.107, 5.581, 18.953], [7.478, 2.074, 24.734], [3.975, 0.642, 23.205], [0.476, 4.516, 24.66], [2.343, 4.308, 20.583], [5.728, 9.728, 22.714], [2.225, 7.008, 22.895], [5.728, 3.224, 24.299], [2.227, 1.756, 22.911], [2.744, 0.015, 14.589], [5.724, 7.002, 22.902], [0.408, 5.622, 20.931], [2.222, 9.732, 22.709], [9.226, 4.481, 22.709], [2.227, 3.228, 24.295], [5.727, 1.753, 22.917], [2.141, 0.912, 16.539], [2.251, 5.534, 18.923], [9.225, 1.756, 22.913], [7.476, 0.639, 23.206], [1.357, 2.416, 17.581], [0.066, 7.213, 17.111], [2.151, 0.349, 18.849], [2.223, 8.472, 24.288], [9.305, 2.854, 18.971], [5.658, 4.494, 20.586], [0.473, 5.891, 23.187], [7.479, 4.514, 24.667], [9.218, 9.731, 22.712], [9.137, 4.218, 20.464], [3.774, 6.995, 19.253], [0.475, 7.32, 24.715], [9.31, 9.41, 17.164], [10.044, 7.813, 14.005], [5.838, 9.073, 15.009], [4.252, 8.051, 17.643], [3.885, 0.794, 11.059], [4.94, 7.977, 12.074], [1.243, 2.126, 14.965], [5.706, 6.03, 19.166], [9.292, 0.26, 18.909], [2.385, 4.064, 14.582], [1.69, 1.171, 12.714], [9.005, 2.133, 15.55], [3.114, 7.258, 16.099], [7.558, 0.506, 16.83], [7.73, 8.1, 14.413], [5.785, 9.487, 17.14], [9.835, 8.93, 11.932], [7.512, 8.667, 12.4], [7.311, 4.7, 16.357], [1.136, 9.19, 14.246], [4.786, 0.135, 14.189], [0.773, 3.034, 20.556], [5.902, 0.241, 18.888], [7.44, 1.771, 18.65]]}, "structure_after_r2SCAN": {"cell_angstrom": [10.5, 10.5, 30.0], "elements": "O O Si O Si O O O O O Si Si O O O O O O O Si O O Si O O O O O Si O O O O Si O Si O Si O O Si O O O Si O O O Si O Si Si Si Si Si O O O O O O O O O Si Si Si Si O Si O Si O O O Hf O O O O O O O Hf Hf O O O O O Hf Hf O O O O O O Hf Hf O O Hf O Hf O O Hf Hf O Hf Hf O O Hf O Hf O O Hf O O O O O O Hf O Hf O O Hf O O O Hf O Hf Hf O O Hf Hf O Lu O O O Ag O O O O Lu Ag O Ag O Lu Lu Ag O Ag Ag Lu O O Lu", "tags": "111011001000011111000100110010101011101010011011010000000011000001111111212212121112222111212211112111111221122112221222212122221122111211222112111111111111111111111111", "positions_angstrom": [[8.876, 10.348, 15.083], [10.178, 4.656, 9.495], [1.277, 0.728, 9.318], [2.556, 7.418, 8.736], [10.405, 3.175, 14.554], [8.011, 1.362, 13.382], [2.048, 0.667, 7.909], [3.734, 3.728, 5.975], [1.248, 9.643, 9.865], [0.396, 8.59, 7.691], [4.088, 7.032, 8.386], [5.14, 9.681, 6.856], [4.251, 5.845, 7.298], [0.192, 4.74, 14.792], [10.095, 2.868, 12.96], [7.717, 3.862, 12.447], [0.15, 7.308, 9.922], [0.706, 5.578, 11.735], [7.866, 5.01, 7.586], [4.957, 4.532, 6.66], [5.914, 10.472, 8.058], [8.212, 10.474, 9.381], [1.022, 4.642, 8.549], [4.654, 8.32, 7.596], [6.412, 2.108, 14.952], [6.315, 8.894, 10.138], [7.579, 8.41, 7.887], [7.849, 2.363, 8.326], [8.598, 2.493, 12.424], [9.134, 9.117, 5.814], [2.096, 6.487, 14.88], [1.551, 3.405, 7.637], [7.052, 4.26, 9.943], [1.189, 8.236, 9.039], [6.301, 3.557, 17.186], [10.121, 5.902, 10.579], [3.3, 6.191, 11.684], [7.139, 3.821, 8.406], [2.577, 3.877, 12.411], [9.204, 5.132, 5.443], [2.208, 5.02, 11.359], [6.347, 9.361, 5.781], [3.873, 10.435, 6.183], [2.19, 4.829, 9.704], [6.178, 9.145, 11.73], [7.524, 7.031, 5.7], [6.012, 5.713, 11.852], [10.313, 1.343, 8.969], [2.306, 0.413, 6.325], [2.042, 1.595, 10.404], [7.704, 5.474, 6.038], [7.001, 9.549, 8.881], [0.225, 5.644, 5.831], [2.143, 3.384, 6.095], [7.676, 8.526, 6.262], [5.615, 3.677, 7.877], [6.231, 4.824, 5.631], [2.024, 1.841, 5.592], [4.897, 6.67, 9.713], [8.688, 2.017, 10.888], [0.423, 7.21, 5.375], [0.58, 5.734, 7.425], [1.295, 9.807, 5.66], [1.266, 4.502, 5.266], [0.193, 8.676, 6.1], [4.795, 6.655, 11.337], [7.354, 4.977, 11.344], [8.762, 1.486, 9.378], [8.613, 6.011, 11.144], [5.386, 2.789, 16.091], [7.638, 8.745, 17.48], [8.064, 1.351, 15.121], [9.432, 7.814, 22.789], [4.245, 4.166, 20.146], [7.682, 10.567, 24.562], [5.935, 9.278, 24.183], [0.952, 10.659, 16.613], [2.436, 5.294, 22.599], [4.184, 1.252, 21.028], [4.186, 2.884, 24.621], [7.46, 9.29, 20.396], [4.093, 6.596, 20.983], [7.754, 6.46, 20.968], [9.438, 4.036, 24.187], [0.684, 1.45, 23.088], [5.94, 5.286, 22.602], [0.688, 2.884, 24.616], [9.756, 8.882, 19.367], [2.072, 8.764, 19.57], [4.254, 3.663, 15.35], [9.433, 9.279, 24.181], [0.66, 7.421, 18.965], [4.179, 10.568, 24.557], [7.683, 8.127, 24.609], [4.559, 1.399, 16.51], [5.56, 10.617, 12.032], [7.381, 4.074, 20.123], [4.442, 9.357, 20.207], [7.684, 6.695, 23.083], [5.902, 10.71, 20.536], [7.738, 1.305, 20.948], [8.529, 6.659, 15.312], [9.254, 10.486, 20.516], [0.676, 0.934, 20.862], [2.627, 10.574, 20.376], [4.181, 8.129, 24.609], [4.184, 5.324, 24.554], [0.655, 2.397, 19.002], [10.569, 6.774, 15.244], [0.68, 10.57, 24.553], [4.182, 6.698, 23.083], [7.796, 7.714, 19.189], [9.307, 6.328, 18.886], [7.688, 2.882, 24.624], [4.184, 1.45, 23.095], [0.686, 5.325, 24.55], [2.547, 5.093, 20.495], [5.938, 10.537, 22.604], [2.435, 7.817, 22.785], [5.938, 4.033, 24.189], [2.437, 2.565, 22.8], [2.972, 0.444, 14.563], [5.934, 7.811, 22.792], [0.614, 6.396, 20.841], [2.431, 10.54, 22.599], [9.436, 5.29, 22.599], [2.437, 4.036, 24.185], [5.937, 2.561, 22.807], [2.343, 1.442, 16.46], [2.448, 6.288, 18.822], [9.435, 2.565, 22.803], [7.686, 1.448, 23.096], [1.495, 3.041, 17.365], [0.261, 7.763, 17.0], [2.366, 1.078, 18.732], [2.433, 9.281, 24.178], [9.506, 3.599, 18.89], [5.853, 5.274, 20.482], [0.683, 6.7, 23.077], [7.688, 5.323, 24.557], [9.428, 10.54, 22.602], [9.324, 4.973, 20.362], [3.956, 7.746, 19.134], [0.684, 8.129, 24.605], [9.547, 10.0, 17.153], [10.212, 8.213, 13.959], [6.061, 9.634, 14.958], [4.383, 8.702, 17.471], [3.93, 0.861, 10.933], [4.992, 8.07, 12.091], [1.385, 2.534, 14.825], [5.906, 6.797, 19.068], [9.508, 1.008, 18.791], [2.525, 4.474, 14.48], [1.842, 1.427, 12.67], [9.159, 2.596, 15.389], [3.28, 7.793, 15.951], [7.748, 1.059, 16.765], [7.924, 8.551, 14.496], [5.967, 10.105, 17.068], [9.947, 9.209, 11.908], [7.572, 8.82, 12.436], [7.436, 5.164, 16.26], [1.34, 9.597, 14.221], [4.994, 0.626, 14.051], [1.021, 3.798, 20.403], [6.111, 0.936, 18.774], [7.652, 2.453, 18.562]]}, "run_times": ["melt and quench of 2 cells with the learned potential PET-MAD, 64 runs (168 atoms): 2,308 to 5,326 s each on 4 vCPUs (AMD EPYC, Intel Xeon).", "r²SCAN relaxation, 125 runs (168 atoms): 147 to 1,434 s each on 16 vCPUs (AMD EPYC, Intel Xeon).", "HSE06 single point, 4 runs (168 atoms): 546 to 1,213 s each on 16 vCPUs (AMD EPYC, Intel Xeon)."]}